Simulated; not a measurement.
{"formula": "Au8Zn3", "space_group": "C2/m", "property": "optical response and colour of a metal", "method": {"name": "r²SCAN", "program": "dft", "known_error": "In our tests on 21 metals, its reflectance near 633 nm missed the measured one by 4 percentage points in the median, but by 19 to 28 in copper, TiN and AuAl₂, and in an earlier test by 38 in VN."}, "notes": ["The spectrum is that of independent particles, without local fields or spin–orbit coupling. The free electrons' damping isn't calculated, but taken as 0.1 eV. The transitions between bands are smeared by 0.1 eV, and their lifetimes, which would smooth peaks and dips, are left out.", "A reflectance is a flat surface's at normal incidence, and the colour is that of its mirror reflection in daylight. They and ε are means over polarisations. The film is free-standing and has that mean ε, and the sunlight is AM1.5G. The sphere is far smaller than the wavelength, and a value for a range is a mean over photon energy.", "r²SCAN puts the filled d bands of Au too high, so any transitions from them begin too low, in a true metal by some tenths of an eV.", "The lowest plasmon is taken as the first energy at which ε₁ rises through zero with an ε₂ under 2, or under 5 if that zero is sharp."], "values": {"unscreened_plasma_energy_of_free_electrons_eV": 7.44, "least_unscreened_plasma_energy_over_polarisations_eV": 7.11, "polarisation_of_plasmon_and_onset": "in the direction in which the crystal conducts best", "lowest_plasmon_eV": null, "interband_onset_eV": null, "reflectance_percent": {"450 nm": 55, "550 nm": 74, "633 nm": 84, "650 nm": 85}, "permittivity_at_633_nm": {"ε1": -17, "ε2": 7.1}, "interband_ε2": {"0.5 eV": 41, "0.75 eV": 42, "1 eV": 46, "1.25 eV": 27, "1.5 eV": 16, "2 eV": 6.2, "3 eV": 7.4, "5 eV": 4.5}, "plasmonic_quality_−ε1/ε2_at_633_nm": 2.4, "colour_CIELAB": {"L*": 89, "a*": 2, "b*": 16, "C*": 16}, "sunlight_absorbed_by_an_opaque_piece_percent": 21, "daylight_through_a_10_nm_film_percent": 41, "width_of_hyperbolic_range_eV": 0.0, "absorption_of_a_small_sphere_in_water_um2_per_um3": {"400 to 700 nm": 26, "700 to 1350 nm": 1.8}, "mean_interband_ε2_from_800_to_2500_nm": 34}, "structure": {"cell": {"a": 9.669, "b": 3.629, "c": 10.852, "beta": 106.54}, "sites": [["Au", "4i", 0.2017, 0, 0.2799], ["Au", "4i", 0.2924, 0, 0.9182], ["Au", "4i", 0.3762, 0, 0.5473], ["Au", "4i", 0.4567, 0, 0.1861], ["Zn", "2a", 0, 0, 0], ["Zn", "4i", 0.0906, 0, 0.6356]], "relaxed_in": "r²SCAN", "starting_structure": "a calculated one from the Alexandria database"}, "ground_state": {"method": "r²SCAN", "program": "dft", "energy_above_hull_meV_per_atom": 14, "magnetic_order": "none"}, "notes_on_the_results": {"notes": ["The free electrons' plasma energy is 7.44 eV (8.0 nearly perpendicular to the bc plane, 7.1 along b and 7.1 at 7° from c). The plasmon is given for light polarised in the direction in which the crystal conducts best. That polarisation's ε₁ first rises through zero at 5.48 eV, but with an ε₂ of 4.3 that is too damped to count as a plasmon. With such a loss a zero counts only if its width is under a fifth of its energy, and this one's width is more than that energy. That polarisation has no plasmon up to 22 eV.", "Up to 8 eV, the mean ε₂ of the transitions between bands has local peaks of 54 at 0.9 eV and 7.4 at 3.1 eV. For light polarised in the direction in which the crystal conducts best, the ε₂ of the transitions between bands is already over 1 at 0.3 eV, the lowest energy that is looked at, so no onset is given.", "At 633 nm, depending on the polarisation, the reflectance runs from 82 to 87%, a contrast of 5 points.", "The absorption of a small sphere of it in water has no strong, clear peak between 0.5 and 5 eV, but rises to 85 μm² per μm³ by 5 eV. The sphere's plasmon needs ε₁ near −3.5 and a small ε₂.", "From 7.14 eV to 7.59 eV, ε₁ is negative for one polarisation and positive for another, and that is the widest of several such stretches. But to count as hyperbolic it has to be larger in size than ε₂ in both, and no such range is 0.05 eV wide. Within that stretch it comes nearest at 7.36 eV, where ε is −0.14 + 4.3i at 41° from a and 0.28 + 4.2i along b."]}, "run_times": {"this_property": ["r²SCAN single point with independent-particle optics (11 atoms, 400 k-points, 100-point k-mesh for the optics, 151 bands, k·p interpolation between the k-points): 51 s on 16 vCPUs (AMD EPYC)."]}}